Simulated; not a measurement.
{"material": "amorphous Zr₀.₇Sr₀.₃O₁.₇ on 4H-SiC", "family": "amorphous insulators on GaN and silicon carbide", "design": {"channel": "4H-SiC", "host": "Zr", "guest": "Sr", "share": 0.3, "nitrogen": 0}, "what": "one cell of amorphous Zr₀.₇Sr₀.₃O₁.₇", "formula": "Sr11Zr26O63", "method": "Quenched from the melt with the learned potential PET-MAD, which also gave the vibrations, and relaxed with its cell in r²SCAN (our DFT code). The gap with vibrations is from one snapshot, so its difference from the gap at rest is noisy. A gap is at Γ. It passes over one filled level for every 20 anions, and up to as many empty ones that are spread over fewer than ten atoms. The optical permittivity is from r²SCAN in VASP.", "check_against_measurements": {"summary": "Barriers for holes were compared with 18 photoemission values from three groups, mostly of simple oxides on GaN. A change of insulator within one group's values was 0.63 eV off, against 1.03 eV for predicting no change, but among the metal oxides alone it was hardly better than predicting no change. Barriers for electrons failed the same check (1.6 eV off, no better than no change), and oxynitrides, the interface's own dipole and the other properties are unchecked.", "properties": {"barrier for holes": {"bar": "missed, with an error in a change of 0.63 eV, where 0.5 was allowed and predicting no change gives 1.03", "least_change_taken_as_resolved": "0.65 eV"}}, "failed": {"barrier for electrons": "an error in a change of 1.63 eV, against a bar of 0.50 and 1.60 for predicting no change"}}, "known_limit": "Against 12 measured cases on GaN and SiC, ten of this method's conduction edges were within about 0.8 eV, as often high as low. MgO's was about 3 eV too low, and that of an oxide of Al and Ti 1.5 eV too high. So a change in the barrier for electrons between insulators was no better than predicting none.", "caveats": ["By our own rule, a cell is partly crystallised if its cations' strongest Bragg peak is over half a perfect crystal's. Glassy ones have 0.15 to 0.4 of it, and some lie between.", "The hybrid's gaps of these glasses can miss those of real films by about 2 eV either way. Silica's is 9.9 eV against a measured 8.9 (Afanas'ev and Stesmans, 2000), and MgO's barriers on GaN are 2.3 eV for holes and 0.1 for electrons, against a measured 1.2 and 2.8 (Supardan and colleagues, 2019)."], "quench_ps": 13.8, "partly_crystallised": false, "density_g_cm3": 4.88, "optical_permittivity_zz": 3.891, "gap_ev": {"r2scan": 4.391, "hse06": 5.18, "dielectric_dependent_pbe0": 6.01, "dielectric_dependent_pbe0_with_vibrations": 5.81}, "cations": {"Sr": {"anions_around": 6.818, "median_bond_angstrom": 2.546}, "Zr": {"anions_around": 6.192, "median_bond_angstrom": 2.136}}, "largest_force_left_ev_angstrom": 0.024, "structure_from_learned_potential": {"lattice_angstrom": [[11.402, 0.0, 0.0], [0.0, 11.402, 0.0], [0.0, 0.0, 11.402]], "sites_fractional": [["Zr", 0.316, 0.5229, 0.3473], ["Zr", 0.2564, 0.179, 0.913], ["O", 0.4364, 0.92, 0.7886], ["Sr", 0.9724, 0.8621, 0.4237], ["Sr", 0.2695, 0.5217, 0.9963], ["O", 0.3819, 0.6389, 0.7138], ["Zr", 0.4872, 0.7096, 0.1452], ["Sr", 0.4716, 0.0217, 0.2138], ["O", 0.0317, 0.3751, 0.1228], ["O", 0.3004, 0.6503, 0.4875], ["Zr", 0.3298, 0.816, 0.4051], ["O", 0.1471, 0.6976, 0.0454], ["O", 0.6679, 0.6786, 0.1526], ["Sr", 0.0261, 0.4893, 0.4891], ["O", 0.8996, 0.644, 0.4399], ["O", 0.385, 0.9827, 0.4315], ["O", 0.1554, 0.0151, 0.8334], ["Zr", 0.719, 0.1192, 0.4396], ["O", 0.1462, 0.3815, 0.8969], ["O", 0.2274, 0.3883, 0.4227], ["Zr", 0.4428, 0.9589, 0.616], ["Zr", 0.7954, 0.6559, 0.5871], ["O", 0.7971, 0.123, 0.7998], ["O", 0.6712, 0.6582, 0.44], ["O", 0.0106, 0.2906, 0.5852], ["O", 0.6289, 0.9872, 0.5653], ["O", 0.4462, 0.1378, 0.6187], ["O", 0.6398, 0.0041, 0.3333], ["Zr", 0.852, 0.2617, 0.683], ["O", 0.4903, 0.8141, 0.3049], ["Zr", 0.9817, 0.0581, 0.9008], ["O", 0.9373, 0.4139, 0.7976], ["Sr", 0.7927, 0.962, 0.1551], ["O", 0.9472, 0.7224, 0.2065], ["Sr", 0.6665, 0.4227, 0.4453], ["Zr", 0.4849, 0.5966, 0.5791], ["Zr", 0.1217, 0.6988, 0.214], ["Zr", 0.7802, 0.5017, 0.8039], ["O", 0.1463, 0.1776, 0.3317], ["Zr", 0.6317, 0.8472, 0.4293], ["O", 0.6697, 0.9136, 0.8219], ["O", 0.1027, 0.17, 0.9968], ["Zr", 0.6767, 0.5022, 0.0845], ["Zr", 0.214, 0.6769, 0.6569], ["Zr", 0.5458, 0.2649, 0.6913], ["Zr", 0.1168, 0.9238, 0.6762], ["O", 0.8814, 0.0905, 0.3441], ["O", 0.0726, 0.7706, 0.5864], ["O", 0.3244, 0.6768, 0.2438], ["O", 0.5547, 0.1696, 0.8488], ["O", 0.4941, 0.4167, 0.6318], ["O", 0.2804, 0.8687, 0.6002], ["O", 0.7025, 0.3337, 0.7878], ["O", 0.5044, 0.5124, 0.1425], ["O", 0.291, 0.42, 0.1947], ["O", 0.1237, 0.5455, 0.2982], ["O", 0.8138, 0.4052, 0.986], ["Zr", 0.0088, 0.1649, 0.447], ["Sr", 0.8404, 0.2865, 0.2084], ["O", 0.1618, 0.771, 0.7957], ["O", 0.6805, 0.2432, 0.5806], ["Zr", 0.7749, 0.9687, 0.6969], ["O", 0.5135, 0.8724, 0.0528], ["O", 0.7907, 0.8345, 0.5703], ["O", 0.4058, 0.6808, 0.9954], ["O", 0.8562, 0.6559, 0.7586], ["Zr", 0.5343, 0.0025, 0.9236], ["O", 0.9458, 0.9351, 0.7558], ["O", 0.4253, 0.2193, 0.257], ["O", 0.8734, 0.1822, 0.0099], ["O", 0.6733, 0.5777, 0.9254], ["O", 0.9791, 0.3288, 0.3589], ["O", 0.7706, 0.4878, 0.2385], ["O", 0.1715, 0.8342, 0.3233], ["O", 0.814, 0.4647, 0.6102], ["O", 0.4731, 0.5086, 0.4173], ["O", 0.6196, 0.324, 0.0728], ["O", 0.494, 0.7901, 0.5419], ["Sr", 0.5467, 0.7237, 0.8372], ["Zr", 0.1222, 0.3463, 0.7256], ["O", 0.6498, 0.0808, 0.0403], ["O", 0.6873, 0.2505, 0.3413], ["O", 0.1502, 0.512, 0.6651], ["O", 0.9435, 0.9314, 0.0084], ["Zr", 0.4457, 0.3341, 0.136], ["O", 0.368, 0.0575, 0.9845], ["Zr", 0.9867, 0.3269, 0.9606], ["Sr", 0.3295, 0.1953, 0.4474], ["Zr", 0.802, 0.6604, 0.289], ["Sr", 0.2779, 0.8561, 0.9478], ["O", 0.359, 0.3063, 0.9899], ["O", 0.6374, 0.6118, 0.6733], ["O", 0.0852, 0.0284, 0.5362], ["O", 0.8565, 0.1103, 0.5727], ["Sr", 0.9774, 0.7488, 0.91], ["O", 0.9998, 0.2148, 0.7952], ["O", 0.2568, 0.2389, 0.7435], ["Zr", 0.1318, 0.3429, 0.265], ["Zr", 0.7067, 0.2253, 0.9453], ["O", 0.7768, 0.8322, 0.3239]]}, "structure_after_r2scan": {"lattice_angstrom": [[11.359, -0.217, -0.0], [-0.217, 11.53, 0.163], [-0.0, 0.163, 11.291]], "sites_fractional": [["Zr", 0.3135, 0.519, 0.3546], ["Zr", 0.2638, 0.1684, 0.9135], ["O", 0.4398, 0.9147, 0.7887], ["Sr", 0.9828, 0.8679, 0.414], ["Sr", 0.27, 0.5189, 0.9964], ["O", 0.3767, 0.6358, 0.7195], ["Zr", 0.4915, 0.7055, 0.1466], ["Sr", 0.4751, 0.0215, 0.2113], ["O", 0.0352, 0.3736, 0.1189], ["O", 0.2961, 0.6474, 0.4897], ["Zr", 0.3379, 0.8085, 0.4011], ["O", 0.1511, 0.6926, 0.0444], ["O", 0.6716, 0.6777, 0.146], ["Sr", 0.0161, 0.4895, 0.4857], ["O", 0.9066, 0.6551, 0.4365], ["O", 0.3885, 0.9761, 0.4263], ["O", 0.1594, 0.0149, 0.8345], ["Zr", 0.7139, 0.1235, 0.4404], ["O", 0.1365, 0.4008, 0.8875], ["O", 0.2267, 0.3793, 0.4281], ["Zr", 0.4452, 0.954, 0.613], ["Zr", 0.8027, 0.6625, 0.5846], ["O", 0.7934, 0.1258, 0.8005], ["O", 0.6781, 0.6626, 0.4371], ["O", 0.0074, 0.2935, 0.5858], ["O", 0.6298, 0.9869, 0.5671], ["O", 0.4435, 0.1308, 0.6154], ["O", 0.6428, 0.004, 0.3338], ["Zr", 0.8484, 0.2636, 0.6869], ["O", 0.498, 0.8112, 0.3033], ["Zr", 0.9885, 0.0604, 0.9008], ["O", 0.9247, 0.4047, 0.7897], ["Sr", 0.7997, 0.9822, 0.1566], ["O", 0.9519, 0.7181, 0.196], ["Sr", 0.6609, 0.4265, 0.4445], ["Zr", 0.4825, 0.5941, 0.5872], ["Zr", 0.1251, 0.6926, 0.214], ["Zr", 0.7756, 0.5016, 0.7986], ["O", 0.1345, 0.1763, 0.3263], ["Zr", 0.6404, 0.8474, 0.4294], ["O", 0.6735, 0.9145, 0.8258], ["O", 0.1082, 0.1714, 0.9948], ["Zr", 0.6775, 0.5016, 0.0849], ["Zr", 0.2102, 0.6795, 0.6586], ["Zr", 0.5394, 0.2616, 0.6916], ["Zr", 0.116, 0.9214, 0.6768], ["O", 0.8745, 0.0991, 0.3443], ["O", 0.067, 0.7756, 0.5875], ["O", 0.3267, 0.6731, 0.2447], ["O", 0.5498, 0.1674, 0.8508], ["O", 0.4949, 0.4164, 0.6365], ["O", 0.2808, 0.864, 0.6006], ["O", 0.695, 0.3333, 0.7879], ["O", 0.5073, 0.5086, 0.1461], ["O", 0.2932, 0.4187, 0.1997], ["O", 0.1244, 0.5391, 0.2992], ["O", 0.8147, 0.4055, 0.9889], ["Zr", 0.0021, 0.1687, 0.4511], ["Sr", 0.8375, 0.295, 0.2088], ["O", 0.1568, 0.7708, 0.7973], ["O", 0.6779, 0.244, 0.5824], ["Zr", 0.7779, 0.9725, 0.6958], ["O", 0.5144, 0.8692, 0.053], ["O", 0.7912, 0.8403, 0.5673], ["O", 0.4105, 0.6771, 0.9958], ["O", 0.8621, 0.6539, 0.7591], ["Zr", 0.5374, 0.9978, 0.9233], ["O", 0.9469, 0.9404, 0.756], ["O", 0.4183, 0.2123, 0.2601], ["O", 0.8711, 0.1821, 0.0118], ["O", 0.6738, 0.5746, 0.9229], ["O", 0.9767, 0.3289, 0.3595], ["O", 0.7716, 0.4926, 0.2416], ["O", 0.1777, 0.8279, 0.3199], ["O", 0.8101, 0.4758, 0.6033], ["O", 0.4723, 0.5159, 0.4225], ["O", 0.6155, 0.3234, 0.0734], ["O", 0.4958, 0.7872, 0.5405], ["Sr", 0.5531, 0.7239, 0.8389], ["Zr", 0.1274, 0.3482, 0.7216], ["O", 0.6457, 0.0825, 0.0449], ["O", 0.6796, 0.2543, 0.3413], ["O", 0.1441, 0.5154, 0.6578], ["O", 0.945, 0.9347, 0.0112], ["Zr", 0.442, 0.3318, 0.1405], ["O", 0.3703, 0.0482, 0.987], ["Zr", 0.9854, 0.3277, 0.9568], ["Sr", 0.3141, 0.1761, 0.4465], ["Zr", 0.8026, 0.6668, 0.2846], ["Sr", 0.2832, 0.8478, 0.9468], ["O", 0.3529, 0.3024, 0.9947], ["O", 0.6392, 0.6147, 0.6743], ["O", 0.0901, 0.0348, 0.5372], ["O", 0.8536, 0.113, 0.5736], ["Sr", 0.9726, 0.7488, 0.9239], ["O", 0.004, 0.2178, 0.7968], ["O", 0.265, 0.2487, 0.7484], ["Zr", 0.1306, 0.3417, 0.2649], ["Zr", 0.703, 0.2275, 0.9487], ["O", 0.7833, 0.8374, 0.3151]]}, "run_times": ["r²SCAN and HSE06 on the channel's crystal in our DFT code (8 atoms): 8 s on 16 vCPUs (Intel Xeon).", "melt, quench and vibrations of the glass with PET-MAD, 6 runs (100 atoms): 2,258 to 2,387 s each on 4 vCPUs (AMD EPYC).", "r²SCAN relaxation of the glass in our DFT code, 6 runs (100 atoms): 114 to 453 s each on 16 vCPUs (AMD EPYC, Intel Xeon).", "levels of the glass in our DFT code, once with HSE06 and twice with dielectric-dependent PBE0, 6 runs (100 atoms): 224 to 895 s each on 16 vCPUs (AMD EPYC, Intel Xeon).", "melt and quench of the insulator on the channel with PET-MAD, 10 runs (272 atoms): 865 to 20,184 s each on 16 vCPUs (AMD EPYC, Intel Xeon).", "r²SCAN relaxation of the stack in our DFT code, 10 runs (368 atoms): 160 to 778 s each on 16 vCPUs (AMD EPYC, Intel Xeon)."]}